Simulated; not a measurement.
{"material": "CaSi₂ on AlGaN₂(0001)", "family": "contacts to nitride semiconductors", "design": {"semiconductor": "AlGaN2", "face": "(0001)", "contact": "CaSi2"}, "name": "CaSi₂ on AlGaN₂(0001)", "semiconductor": "AlGaN2", "semiconductor_face": "(0001)", "contact": "CaSi2", "contact_structure": "CaSi₂ type", "contact_space_group": "R-3m", "spin": "none, so any magnetic order is left out", "terminating_element": null, "segregated_element": null, "method": "Periodic cells of alternating semiconductor and contact, each with two interfaces and its own orientation of the contact, which takes the strain. The learned potential PET-MAD chose each cell's endings and arrangement. Our DFT code then relaxed all but the semiconductor's middle in r²SCAN (PAW, 480 eV). A barrier joins r²SCAN's Fermi level to the bulk's HSE06 band edges through the electrostatic potential in that middle, with spin–orbit coupling in the valence edge. It is the named face's, and the interface energy is the mean of that face's and the opposite one's. The interface energy is against the bulk semiconductor and the strained contact, whose strain energy is the learned potential's, at the chemical potentials given, which are in the middle of any range that is left free, and against the pure element for any added atoms. That with no reservoir has each cell at the potentials that favour it least, of those that the two crystals allow with the difference between the two mixed elements held as given. A relaxation has settled once its forces are under 0.12 eV/Å and the next step promises under 0.03 eV, or once they are under 0.35 eV/Å and two steps have gained under 0.03 eV.", "check_against_measurements": {"summary": "This method failed its comparison with measurements on such contacts. Against published electron barriers of 13 contacts on GaN and AlN, it was 1.16 eV off (root mean square), though studies of n-type and p-type layers differ by more than that among themselves. Within one study, the difference between two contacts was 1.00 eV off, which is worse than the 0.42 eV of predicting none. AlGaN₂, BN, most compounds and interface energies are unchecked. That comparison came before the search was made to favour stoichiometric faces, and a rerun of most of its cases was still worse than predicting none. The calculated gaps of GaN and AlN are 3.15 and 5.61 eV, against a measured 3.43 (Liu et al., MRS Proceedings) and 6.02 (Physical Review B 82, 075208, 2010). So these values are this method's, and aren't known to be a real contact's.", "properties": {}}, "notes": ["across this face the ordered alloy is a stack of pure planes, and each face is tried with only three of its four endings, so which parent compound's layer the contact meets, and a surplus of up to a plane, needn't be a preference", "on this polar face the barrier is rough, as the potential's slope in the semiconductor's middle is followed in a straight line to the face", "every interface is clean and at 0 K; the search lets the outer 3 to 4 Å of each crystal mix, which for a reactive metal can take up most or all of the contact, as that may be only 11 Å thick", "the search is short and can miss the lowest arrangement, and the barriers have no image lowering or band bending", "the k-mesh is shifted to leave out the zone's centre, so states at a band's very edge aren't sampled; a negative barrier means that the Fermi level lies in the band, and its size is rough", "VASP supplied the band edges' small steps from the k-mesh to the true extrema, and the spin–orbit shift", "the two mixed elements' chemical potentials differ as the energies of formation of AlN and GaN do, or as nearly as the contact allows", "in choosing the cells, any more or less N than a stoichiometric face has was priced at whichever end of the semiconductor's range of chemical potentials favours it least", "AlGaN₂ is an ordered crystal, which stands for the alloy with equal parts", "the search could add or remove outer atoms, so the element that meets the contact needn't be the one that usually ends this face"], "caution": "Some of these results are doubtful; see the notes after them.", "electron_barrier_eV": 1.45, "hole_barrier_eV": 2.73, "hse06_band_gap_eV": 4.18, "interface_energy_J_per_m2": 0.85, "interface_energy_with_no_reservoir_J_per_m2": 1.45, "values_are": "means over the cells", "cells_without_a_result": 0, "barrier_standard_error_eV": 0.27, "barrier_standard_error_is": "from the 0.27 eV by which such a contact's cells usually scatter", "chemical_potentials_against_the_elements_eV": {"Al": -2.6, "Ga": -0.65, "N": -0.65, "Ca": -0.65, "Si": -0.32}, "cells": [{"contact_face": "(0001)", "contact_strains_percent": [-6.1, -6.1], "area_angstrom2": 34.3, "formula": "Al16Ca13Ga19N35Si18", "electron_barrier_eV": 1.45, "hole_barrier_eV": 2.73, "interface_energy_J_per_m2": 0.85, "rough_electron_barrier_at_the_opposite_face_eV": 1.5, "k_mesh": [6, 6, 1], "largest_force_eV_per_angstrom": 0.219, "relaxation_settled": true, "thickest_mixed_layer_angstrom": 1.8, "contact_atoms": 31, "contact_atoms_over_3.6_angstrom_from_the_semiconductors": 24, "structure_from_the_learned_potential": {"lattice_angstrom": [[6.291, 0.0, 0.0], [-3.145, 5.448, 0.0], [1.628, -1.62, 42.116]], "species": ["Si", "Si", "Si", "Si", "Si", "Si", "Ca", "Ca", "Ca", "N", "N", "N", "N", "Ga", "Ga", "Ga", "Ga", "N", "N", "N", "N", "Al", "Al", "Al", "Al", "N", "N", "N", "N", "Ga", "Ga", "Ga", "Ga", "N", "N", "N", "N", "Al", "Al", "Al", "Al", "N", "N", "N", "N", "Ga", "Ga", "Ga", "Ga", "N", "N", "N", "N", "Al", "Al", "Al", "Al", "N", "N", "N", "N", "Ga", "Ga", "Ga", "Ga", "Al", "Al", "N", "N", "N", "N", "Al", "Al", "Ca", "N", "N", "Ga", "Ga", "Ga", "N", "Ca", "Ca", "Ca", "Si", "Si", "Si", "Si", "Si", "Si", "Ca", "Ca", "Ca", "Si", "Si", "Si", "Si", "Si", "Si", "Ca", "Ca", "Ca"], "cartesian_positions_angstrom": [[1.554, 0.93, -15.745], [4.7, 2.744, -15.748], [1.553, 4.56, -15.726], [-2.634, 4.573, -14.719], [0.512, 2.733, -14.715], [3.638, 0.927, -14.716], [-1.598, 2.75, -12.636], [1.557, 4.557, -12.456], [1.561, 0.92, -12.291], [1.58, 2.736, -10.646], [0.004, 5.435, -10.646], [6.275, -0.002, -10.644], [4.717, 2.723, -10.415], [3.146, 1.811, -9.863], [0.002, 1.818, -9.864], [-1.577, 4.541, -9.862], [1.573, 4.538, -9.787], [0.013, 1.81, -7.905], [-1.574, 4.554, -7.904], [3.134, 1.807, -7.905], [1.573, 4.54, -7.874], [4.718, 2.724, -7.347], [0.01, 0.007, -7.305], [3.135, 0.005, -7.304], [1.574, 2.712, -7.304], [-0.001, 0.001, -5.424], [-1.574, 2.724, -5.448], [3.144, 0.0, -5.424], [1.572, 2.724, -5.424], [1.572, 4.541, -4.756], [3.148, 1.819, -4.76], [-1.574, 4.536, -4.76], [-0.004, 1.819, -4.76], [1.573, 4.54, -2.798], [3.145, 1.816, -2.798], [-1.573, 4.54, -2.798], [0.0, 1.816, -2.798], [0.0, 0.0, -2.226], [-1.573, 2.724, -2.226], [3.145, 0.0, -2.226], [1.573, 2.724, -2.226], [0.0, 0.0, -0.334], [-1.573, 2.724, -0.334], [3.145, 0.0, -0.334], [1.573, 2.724, -0.334], [1.573, 4.54, 0.334], [3.145, 1.816, 0.334], [-1.573, 4.54, 0.334], [0.0, 1.816, 0.334], [1.573, 4.54, 2.3], [3.145, 1.816, 2.3], [-1.573, 4.54, 2.3], [0.0, 1.816, 2.3], [0.0, 0.0, 2.872], [-1.573, 2.724, 2.872], [3.145, 0.0, 2.872], [1.573, 2.724, 2.872], [-0.0, -0.072, 4.714], [-1.557, 2.726, 4.772], [3.147, 0.056, 4.966], [1.541, 2.712, 4.766], [1.606, 4.496, 5.393], [3.138, 1.953, 5.44], [-1.604, 4.511, 5.406], [-0.01, 1.762, 5.549], [3.174, 0.142, 7.4], [-0.016, 0.377, 7.568], [1.61, 4.643, 7.433], [-1.579, 4.666, 7.502], [3.147, 1.983, 7.635], [0.061, 1.85, 8.726], [1.628, 2.986, 8.386], [4.688, 2.914, 8.364], [-1.526, 5.654, 10.292], [-1.693, 3.391, 10.196], [1.633, 3.405, 10.267], [-0.122, 2.41, 10.628], [3.188, 2.781, 11.316], [1.4, 5.086, 11.326], [0.014, 0.995, 11.956], [-2.191, 4.852, 13.542], [1.081, 2.795, 13.547], [4.311, 1.177, 13.616], [-1.007, 2.968, 15.755], [2.139, 1.11, 15.767], [2.127, 4.746, 15.778], [4.241, 1.136, 16.782], [1.086, 2.93, 16.788], [-2.066, 4.758, 16.798], [-1.01, 2.946, 18.978], [2.133, 4.76, 18.978], [2.138, 1.129, 18.978], [0.036, 4.762, 21.122], [0.037, 1.13, 21.12], [3.182, 2.947, 21.122], [4.231, 1.13, 22.04], [1.084, 2.946, 22.04], [-2.06, 4.763, 22.041], [-1.013, 2.945, 24.195], [2.134, 4.758, 24.194], [2.136, 1.129, 24.194]]}, "structure_relaxed_in_r2scan": {"lattice_angstrom": [[6.291, 0.0, 0.0], [-3.145, 5.448, 0.0], [1.686, -1.493, 42.049]], "species": ["Si", "Si", "Si", "Si", "Si", "Si", "Ca", "Ca", "Ca", "N", "N", "N", "N", "Ga", "Ga", "Ga", "Ga", "N", "N", "N", "N", "Al", "Al", "Al", "Al", "N", "N", "N", "N", "Ga", "Ga", "Ga", "Ga", "N", "N", "N", "N", "Al", "Al", "Al", "Al", "N", "N", "N", "N", "Ga", "Ga", "Ga", "Ga", "N", "N", "N", "N", "Al", "Al", "Al", "Al", "N", "N", "N", "N", "Ga", "Ga", "Ga", "Ga", "Al", "Al", "N", "N", "N", "N", "Al", "Al", "Ca", "N", "N", "Ga", "Ga", "Ga", "N", "Ca", "Ca", "Ca", "Si", "Si", "Si", "Si", "Si", "Si", "Ca", "Ca", "Ca", "Si", "Si", "Si", "Si", "Si", "Si", "Ca", "Ca", "Ca"], "cartesian_positions_angstrom": [[1.569, 0.921, -15.705], [4.715, 2.736, -15.708], [1.568, 4.552, -15.684], [-2.618, 4.567, -14.697], [0.529, 2.724, -14.695], [3.651, 0.92, -14.695], [-1.578, 2.739, -12.655], [1.57, 4.551, -12.469], [1.57, 0.916, -12.283], [1.586, 2.739, -10.624], [0.006, 5.432, -10.625], [6.274, 0.005, -10.624], [4.719, 2.725, -10.419], [3.15, 1.812, -9.864], [0.003, 1.824, -9.864], [-1.579, 4.541, -9.864], [1.573, 4.541, -9.792], [0.012, 1.813, -7.89], [-1.575, 4.554, -7.89], [3.136, 1.808, -7.89], [1.573, 4.541, -7.869], [4.718, 2.725, -7.344], [0.009, 0.008, -7.307], [3.135, 0.005, -7.307], [1.574, 2.714, -7.307], [-0.001, 0.001, -5.417], [-1.573, 2.724, -5.438], [3.145, -0.0, -5.417], [1.573, 2.725, -5.417], [1.573, 4.54, -4.757], [3.149, 1.818, -4.761], [-1.573, 4.537, -4.761], [-0.003, 1.819, -4.761], [1.573, 4.54, -2.798], [3.145, 1.816, -2.798], [-1.573, 4.54, -2.798], [0.0, 1.816, -2.798], [0.0, 0.0, -2.226], [-1.573, 2.724, -2.226], [3.145, 0.0, -2.226], [1.573, 2.724, -2.226], [0.0, 0.0, -0.334], [-1.573, 2.724, -0.334], [3.145, 0.0, -0.334], [1.573, 2.724, -0.334], [1.573, 4.54, 0.334], [3.145, 1.816, 0.334], [-1.573, 4.54, 0.334], [0.0, 1.816, 0.334], [1.573, 4.54, 2.3], [3.145, 1.816, 2.3], [-1.573, 4.54, 2.3], [0.0, 1.816, 2.3], [0.0, 0.0, 2.872], [-1.573, 2.724, 2.872], [3.145, 0.0, 2.872], [1.573, 2.724, 2.872], [-0.007, -0.002, 4.768], [-1.582, 2.738, 4.773], [3.137, -0.002, 4.768], [1.566, 2.684, 4.753], [1.564, 4.501, 5.368], [3.151, 1.814, 5.449], [-1.581, 4.549, 5.452], [-0.023, 1.818, 5.439], [3.223, -0.03, 7.943], [-0.108, -0.022, 7.876], [1.56, 4.441, 7.298], [-1.594, 4.582, 7.464], [3.171, 1.797, 7.411], [-0.05, 1.803, 7.421], [1.564, 2.644, 7.999], [4.699, 2.748, 8.097], [-1.611, 5.529, 10.54], [-1.61, 2.981, 9.94], [1.55, 2.512, 9.842], [-0.072, 2.499, 10.87], [3.085, 2.928, 11.01], [1.413, 4.971, 10.258], [0.274, 1.327, 12.341], [-2.095, 5.011, 13.623], [1.249, 2.997, 13.571], [4.483, 1.24, 13.346], [-0.936, 3.095, 15.717], [2.275, 1.246, 15.761], [2.2, 4.892, 15.771], [4.352, 1.282, 16.764], [1.163, 3.054, 16.736], [-1.973, 4.899, 16.754], [-0.924, 3.075, 18.924], [2.216, 4.885, 18.916], [2.223, 1.256, 18.915], [0.115, 4.881, 21.081], [0.115, 1.246, 21.083], [3.258, 3.064, 21.08], [4.307, 1.249, 22.03], [1.161, 3.064, 22.032], [-1.982, 4.877, 22.031], [-0.94, 3.061, 24.155], [2.207, 4.875, 24.153], [2.208, 1.245, 24.153]]}}], "notes_on_the_results": {"notes": ["in its cell the two crystals have mixed, so the interface isn't abrupt: the barrier there is that of the mixed layer found, and not of the contact's own crystal and face, and the interface energy includes the heat of that reaction, as far as this thin cell and short search let it go", "the search could add or remove atoms at the chemical potentials given, as if from a reservoir, and the interface energy includes what that gained; had the two crystals been their only source, with pure elements left over or the alloy's proportions shifted, the same cells would give 1.45 J/m², or less if those elements reacted in turn"]}, "run_times": ["structure search with the learned potential PET-MAD (101 atoms): 571 s on 16 vCPUs (AMD EPYC).", "r²SCAN relaxation in our DFT code (101 atoms): 469 s on 16 vCPUs (AMD EPYC).", "r²SCAN single point in our DFT code (101 atoms): 357 s on 16 vCPUs (AMD EPYC)."]}